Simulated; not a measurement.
{"formula": "Nb2Mn3Pt4", "space_group": "C2/m", "property": "Bader charges", "method": {"name": "r²SCAN, with Bader's analysis of the density", "program": "our DFT code", "known_error": "In our tests on over 100 crystals, our DFT code's and VASP's mean charges of an element differed by 0.01 e in the median, and by about 0.3 e at most, in perchlorates, where our DFT code's match a calculation with all the electrons."}, "notes": ["Sites are numbered by element in the order of the structure's list, and are given only where an element's atoms differ by 0.05 e or more.", "A Bader charge is not an oxidation state: in a salt it's usually smaller, and in an alloy it also counts how the atoms share the space.", "Our own script averages the atoms' charges, and gives any maximum of the density on a bond between two like atoms of a non-metal or metalloid to those atoms.", "Electrons between the atoms, as in an electride, count as an atom's unless the density has a maximum there.", "The values leave out spin–orbit coupling.", "The remaining notes are on the crystal's structure and ground state.", "r²SCAN can give a metal moments that are too large, or that the real one lacks, and can choose the wrong order.", "r²SCAN's large moments on Mn made several metals' volumes over 5% too large in our tests."], "structure": {"cell": {"a": 8.836, "b": 3.898, "c": 8.44, "beta": 108.07}, "sites": [["Nb", "4i", 0.333, 0, 0.781], ["Mn", "2a", 0, 0, 0], ["Mn", "4i", 0.34, 0, 0.4434], ["Pt", "4i", 0.0112, 0, 0.3359], ["Pt", "4i", 0.3344, 0, 0.1113]], "relaxed_in": "r²SCAN", "starting_structure": "a calculated one from the Alexandria database"}, "values": {"mean_charges_e": {"Nb": 1.23, "Mn": 0.65, "Pt": -1.11}, "charges_of_unlike_sites_e": {"Mn1": 0.69, "Mn2": 0.64, "Pt1": -1.18, "Pt2": -1.04}, "mean_basin_volumes_Å3": {"Nb": 13.4, "Mn": 11.3, "Pt": 19.4}}, "ground_state": {"method": "r²SCAN", "program": "our DFT code", "energy_above_hull_meV_per_atom": 94, "magnetic_order": "antiferromagnetic"}, "run_times": {"this_property": ["Our DFT code, r²SCAN single point with Bader charges (18 atoms, 360 k-points, spin-polarised): 92 s on 16 vCPUs (AMD EPYC)."]}}